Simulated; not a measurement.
{"formula": "Cs4PbCl6", "space_group": "R-3c", "property": "Seebeck coefficient against doping and temperature", "of": {"carriers": "holes"}, "method": {"name": "Boltzmann equation at a constant relaxation time, on HSE06's bands with spin–orbit coupling, as our own script fitted them to its levels and r²SCAN's", "program": "The DFT code and BoltzTraP2 26.3.1", "known_error": "In our only tests with gaps over 1 eV in r²SCAN, on three oxides and TiCoSb, whose gaps reach 2.2 eV, it fell short of all 14 measured coefficients, typically by a third. Our checks add no k-points between the lines that a note describes, so a value can occasionally be off by several times what they show, above all where many bands cross near an edge, as in a supercell."}, "notes": ["Each mass is that of one parabolic band with as many holes and the same conductivity or Seebeck coefficient.", "The values without an axis are for grains of all orientations side by side.", "While one sign of carrier conducts, the coefficient depends on how the relaxation time changes with energy, and not on its length. The second set of values has scattering in proportion to the density of states, which in doped crystals missed measurements by more, nearly always falling short, and sometimes had the wrong sign.", "The highest power factor is sought among the dopings of 10¹⁷ to 10²¹ per cm³ that give the coefficient the carriers' own sign, and leave the Fermi level within 0.5 eV of the gap.", "Doping only moves the Fermi level in the static crystal's bands, which is crude at 10²¹ per cm³. Phonon drag and polarons are left out, and whether the crystal can be so doped or so heated isn't calculated.", "The remaining notes are on the crystal's structure and ground state.", "Without spin–orbit coupling, the gap in r²SCAN+rVV10 of a halide of Tl or Pb is typically about 10% too narrow.", "With spin–orbit coupling a gap in r²SCAN+rVV10 is usually too narrow, so it needn't be nearer the real one than the gap without."], "caution": "Some of these results are doubtful; see the notes after them.", "values": {"net_doping_per_cm3": [1e+18, 1e+19, 1e+20, 1e+21], "seebeck_coefficient_microvolt_per_K": {"300 K": [746, 547, 348, 144], "600 K": [761, 562, 363, 153], "900 K": [760, 561, 362, 150]}, "seebeck_coefficient_with_scattering_by_density_of_states_microvolt_per_K": {"300 K": [792, 593, 397, 210], "600 K": [822, 623, 424, 217], "900 K": [809, 611, 411, 200]}, "seebeck_coefficient_by_axis_microvolt_per_K": {"a": {"300 K": [742, 544, 344, 140], "600 K": [758, 560, 360, 151], "900 K": [758, 560, 360, 148]}, "c": {"300 K": [760, 561, 362, 159], "600 K": [770, 571, 372, 161], "900 K": [766, 567, 367, 155]}}, "conductivity_over_relaxation_time_1e18_per_ohm_m_s": {"300 K": [0.0029, 0.029, 0.29, 2.6], "600 K": [0.0022, 0.022, 0.22, 2.0], "900 K": [0.0018, 0.018, 0.18, 1.6]}, "conductivity_over_relaxation_time_by_axis_1e18_per_ohm_m_s": {"a": {"300 K": [0.0034, 0.034, 0.34, 3.0], "600 K": [0.0025, 0.025, 0.25, 2.3], "900 K": [0.002, 0.02, 0.2, 1.8]}, "c": {"300 K": [0.0019, 0.019, 0.19, 1.8], "600 K": [0.0015, 0.015, 0.15, 1.4], "900 K": [0.0013, 0.013, 0.13, 1.2]}}, "fermi_level_below_the_valence_band_top_eV": {"300 K": [-0.18, -0.12, -0.06, 0.01], "600 K": [-0.39, -0.27, -0.15, -0.02], "900 K": [-0.6, -0.43, -0.25, -0.05]}, "conductivity_mass_in_electron_masses": {"300 K": [9.6, 9.7, 9.8, 11], "600 K": [13, 13, 13, 14], "900 K": [16, 16, 16, 18]}, "seebeck_mass_in_electron_masses": {"300 K": [7.1, 7.0, 6.9, 5.8], "600 K": [4.0, 4.0, 3.9, 3.2], "900 K": [2.6, 2.6, 2.6, 2.0]}, "highest_power_factor_over_relaxation_time_1e10_W_per_m_K2_s": {"300 K": 6.0, "600 K": 5.1, "900 K": 4.0}, "doping_at_that_power_factor_per_cm3": {"300 K": 6e+20, "600 K": 6e+20, "900 K": 6e+20}, "seebeck_coefficient_at_that_power_factor_microvolt_per_K": {"300 K": 193, "600 K": 202, "900 K": 203}, "gap_of_these_bands_eV": 4.47}, "structure": {"cell": {"a": 13.037, "c": 16.576}, "sites": [["Cs", "6a", 0, 0, 0.25], ["Cs", "18e", 0.3738, 0, 0.25], ["Pb", "6b", 0, 0, 0], ["Cl", "36f", 0.0278, 0.1928, 0.3986]], "relaxed_in": "r²SCAN+rVV10", "starting_structure": "a calculated one from the Materials Project"}, "ground_state": {"method": "r²SCAN+rVV10", "program": "dft", "energy_above_hull_meV_per_atom": 0, "magnetic_order": "none"}, "notes_on_the_results": {"notes": ["The holes are so heavy that they may hop rather than move in bands, which the calculation assumes.", "The bands are r²SCAN's, corrected by a fit to HSE06's own levels at 32 k-points. Near the edges the fit misses a point that is left out of it by about 1 meV, on average.", "The bands have a gap of 4.47 eV, against a gap of 3.91 eV in r²SCAN with spin–orbit coupling.", "Within 0.3 eV of their top, the valence bands have maxima at the zone-boundary point k = (0, 0, 1.5) (one valley, shared by 2 bands). Here k is in the reciprocal axes of the conventional cell. Valleys with a barrier of under 15 meV between them count as one. Where two bands cross, the interpolation can make the crossing look like a valley.", "The sums count the calculated bands' states within 1.2 eV of the band edges, with BoltzTraP2's limit on the Fermi function's argument (fd._FD_XMAX) set to 60. For the second set, our script finds the mean squared velocity at each energy in bins of 0.005 meV, on up to eight randomly shifted k-meshes.", "BoltzTraP2 interpolated the bands from 138 k-points that symmetry leaves distinct, and misses further points near the edges by about 1 meV. The crystal's lattice planes lie up to 9.3 Å apart, so each k-point near a band edge was put on a line of 12 across the zone, at right angles to those planes. As a check, the sums were repeated with lines of half as many, with other random shifts. That changes the given tables of Seebeck coefficients and conductivities by 4% or less, with a coefficient's size taken as at least 86 μV/K and at most 500."]}, "run_times": {"this_property": ["r²SCAN single point, 2 runs (22 atoms): 23 s (3×3×3 k-mesh) and 35 s (54 k-points) on 4 vCPUs (AMD EPYC).", "r²SCAN single point with band energies, 2 runs (22 atoms, 3×3×3 k-mesh): 12 s (bands at 12 k-points) and 19 s (bands at 24 k-points) on 16 vCPUs (AMD EPYC).", "r²SCAN+SOC single point with band energies, 3 runs (22 atoms, 3×3×3 k-mesh): from 32 s (bands at 2 k-points) to 75 s (bands at 47 k-points) on 16 vCPUs (Intel Xeon), summing to 2.4 min.", "Gaussian-process model of a hybrid's correction to the bands, 3 runs: 1 to 2 s each on 4 vCPUs (AMD EPYC), summing to 4 s.", "HSE06+SOC single point with band energies, 3 runs (22 atoms, 4 k-points, light settings): from 6.4 min (bands at 9 k-points) to 7.6 min (bands at 12 k-points) on 32 vCPUs (Intel Xeon), summing to 21 min.", "r²SCAN+SOC single point with band energies, 2 runs (22 atoms, 3×3×3 k-mesh): 3.4 min (bands at 56 k-points) and 3.6 min (bands at 57 k-points) on 16 vCPUs (Intel Xeon).", "BoltzTraP2, band interpolation and Boltzmann transport, 2 runs (22 atoms, 8 bands): 11 s (50 irreducible k-points) and 12 s (138 irreducible k-points) on 4 vCPUs (Intel Xeon).", "BoltzTraP2, band interpolation and search for valleys (22 atoms, 8 bands, 31 irreducible k-points): 3 s on 4 vCPUs (Intel Xeon).", "Together these used 14 vCPU-hours."]}}